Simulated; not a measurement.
{"material": "amorphous Hf₅₈Al₄₂ oxynitride with 35% N", "nominal_atomic_percent": {"Al": 16.64, "Hf": 22.98, "N": 21.13, "O": 39.24}, "how_its_cells_were_made": "The learned potential PET-MAD-S 1.6 cooled 6 melts of about 100 atoms (starting temperature 4000 to 4400 K) at 89 to 97 K/ps, with its pressure corrected to DFT's, to 45% of their starting temperature, and then to 300 K in a few ps. VASP, in r²SCAN+rVV10 without spin, then relaxed each glass's atoms and volume at 0 K. Springs kept the hot anions from pairing. So fast a quench leaves more disorder than a real glass has, and the composition may really crystallise or unmix.", "cell": "Number 3 of 6. One cell's values scatter about the glass's.", "atoms_in_the_cell": {"Al": 16, "Hf": 24, "N": 22, "O": 39}, "structure": {"method": "A learned potential's quench, last relaxed in r²SCAN+rVV10 by our DFT code.", "cubic_cell_side_angstrom": 10.566, "positions_angstrom": {"Al": [[8.64, 4.66, 5.0], [5.39, 9.84, 3.15], [3.51, 1.19, 3.63], [0.73, 5.07, 9.53], [7.69, 8.11, 2.97], [3.83, 9.95, 9.04], [10.01, 1.83, 4.54], [2.81, 2.22, 9.17], [4.38, 6.9, 3.02], [8.16, 7.49, 6.21], [2.81, 3.32, 4.79], [0.27, 2.69, 7.57], [5.61, 7.76, 0.73], [10.56, 7.88, 2.07], [1.89, 9.06, 3.42], [7.04, 2.5, 3.98]], "Hf": [[2.88, 5.08, 7.22], [3.3, 4.59, 1.54], [5.61, 4.16, 9.21], [6.99, 10.39, 9.5], [2.22, 0.36, 6.75], [8.82, 0.25, 2.17], [0.57, 7.57, 8.11], [0.06, 10.44, 9.46], [6.46, 4.71, 1.99], [1.4, 1.66, 1.72], [8.6, 2.3, 10.33], [10.25, 9.48, 5.47], [8.55, 7.08, 10.47], [5.52, 1.8, 0.8], [6.78, 10.03, 5.73], [5.9, 7.43, 8.49], [1.17, 6.2, 4.61], [3.76, 7.9, 5.89], [5.74, 5.26, 5.71], [2.69, 7.74, 0.03], [7.92, 1.92, 7.24], [10.35, 4.55, 2.12], [4.79, 2.25, 6.83], [8.3, 4.94, 8.06]], "N": [[4.68, 6.34, 7.19], [6.53, 3.62, 7.24], [1.94, 6.44, 9.26], [10.31, 0.96, 0.76], [3.86, 6.5, 1.19], [3.64, 1.02, 8.07], [5.07, 3.95, 0.64], [7.03, 6.77, 1.82], [6.7, 2.5, 9.67], [3.8, 3.62, 8.48], [6.93, 8.52, 7.1], [4.5, 8.24, 9.74], [1.98, 6.88, 6.41], [7.9, 5.75, 6.24], [7.09, 8.46, 10.16], [4.14, 4.07, 5.76], [3.26, 1.58, 5.38], [7.44, 0.75, 0.8], [9.24, 3.13, 8.41], [8.82, 0.6, 8.86], [6.98, 5.83, 9.38], [9.79, 6.05, 8.95]], "O": [[3.54, 9.23, 7.32], [10.04, 6.42, 1.3], [4.77, 0.74, 2.54], [8.52, 1.77, 3.46], [5.29, 6.96, 4.63], [6.28, 2.71, 2.46], [2.26, 0.2, 2.83], [2.86, 2.12, 0.39], [10.3, 0.12, 3.81], [8.6, 3.95, 1.21], [2.98, 2.85, 3.03], [6.35, 1.62, 5.31], [10.12, 8.5, 9.78], [4.95, 8.49, 2.24], [4.92, 9.64, 4.84], [0.51, 1.64, 6.09], [0.32, 2.75, 3.11], [9.87, 5.37, 4.0], [6.34, 0.58, 7.51], [2.91, 7.57, 3.9], [1.18, 1.54, 8.61], [7.14, 4.32, 4.11], [1.81, 9.59, 5.17], [7.11, 9.85, 3.24], [1.56, 8.49, 1.69], [1.02, 4.13, 0.51], [2.15, 9.63, 9.71], [9.05, 8.74, 1.92], [4.71, 5.07, 3.06], [8.23, 8.32, 4.67], [1.58, 4.38, 5.46], [9.02, 3.05, 5.6], [0.32, 8.03, 3.83], [1.68, 5.34, 2.83], [9.9, 7.66, 6.45], [1.17, 4.11, 8.08], [5.04, 0.22, 10.15], [0.53, 9.67, 7.44], [8.68, 0.24, 5.94]]}}, "density": {"method": "The volume that VASP's r²SCAN+rVV10 gave after the learned potential's quench.", "known_error": "It was 4% from the measured density (root mean square) in 45 oxide glasses and dense films.", "g_per_cm3": 7.95}, "thermal_conductivity": {"method": "Calculated by the harmonic theory of Allen and Feldman, in r²SCAN+rVV10 without spin, by our plane-wave PAW DFT code. That relaxed the cell's atoms again at its volume, to 0.003 eV/Å, and found its force constants by perturbation theory, at 500 eV and Γ. They were interpolated to 4×4×4 wavevectors, with the long-ranged forces of the Born charges. A mode's diffusivity sums its couplings to the others by the heat flux, and we gave that sum's delta function a Gaussian's standard deviation of 1.3 meV, which is four spacings of the lower half of the modes. The modes have Bose–Einstein statistics, and the structure is frozen at every temperature. Anharmonicity, the long free paths of sound waves, any electrons' heat and a film's interfaces are left out.", "known_error": "It usually reads low, and it failed its check on films. For about 55 bulk oxide glasses at room temperature, it gave a median 0.8 of the measured value, and 0.65 to 1.1 for eight in ten. About a quarter of those were measured as diffusivities, which we multiplied by our own heat capacities. For 19 oxide and nitride films the median was 0.8 too, but that range was 0.5 to 1.6, and it predicted the changes between one laboratory's films no better than assuming none. In–Zn and In–Ga–Zn oxides read 0.45 to 0.75, and no oxide of Hf or Zr could be checked. Other temperatures are nearly unchecked, and the cold values can be much lower still, as Si₃N₄'s was at 100 K.", "at_300_k_w_per_m_k": 0.848, "along_x_y_and_z_at_300_k_w_per_m_k": [0.867, 0.841, 0.835], "by_temperature_w_per_m_k": {"100 K": 0.372, "150 K": 0.535, "200 K": 0.669, "250 K": 0.772, "300 K": 0.848, "400 K": 0.946, "500 K": 1.0, "600 K": 1.04}}, "dielectric_response": {"method": "Perturbation theory in r²SCAN+rVV10 by our DFT code, on a shifted 2×2×2 mesh, with the ions' part from the harmonic modes at Γ. One soft mode can dominate that part in a cell.", "known_error": "These weren't themselves checked against measurements. In 356 oxide cells both constants were a median 2% above those of a method in VASP, whose static constant erred by about 25% against measured oxides. That one was 1.6 to 1.8 times too high for five of nine films with much La or Zr, and only 0.4 to 0.6 of the four highest measured constants, those of Nb₂O₅, SrTa₂O₆, LaLuO₃ and a bismuth borate.", "electronic_dielectric_constant": 4.94, "static_dielectric_constant": 24.5, "mean_born_charges_e": {"Al": 2.99, "Hf": 4.71, "N": -2.99, "O": -2.44}}, "run_times": ["r²SCAN+rVV10 relaxation, perturbation theory with a field and Allen–Feldman sums in our DFT code (101 atoms): 862 s on 16 vCPUs (AMD EPYC)."]}